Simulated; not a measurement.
{"step": "Ta(HF)N* → TaN* + HF*", "face": "ε-TaN(10-11)", "about": "Part of a network of reactions for the thermal atomic layer deposition of TaN on itself. The slab was cut from the crystal at rev-vdW-DF2's lattice (a = 5.210, c = 2.913 Å), and is 9.2 Å thick, with its lowest 58% of atoms held and N outermost. In rev-vdW-DF2 it had the lowest surface energy of 12 endings with the film's own formula, of 4 low-index faces that aren't polar, each in its smallest cell. In rev-vdW-DF2's tests of this slab with Cl, CO and an adatom, a finer k-mesh than the energies' moved an energy of adsorption by up to 0.02 eV (0.7%), a wider cell (where the site was the same) by 0.006 eV (0.3%), and more held layers by 0.03 eV (1.1%), where the percentages are of those energies' mean size. Vibrations are taken on a rigid slab, so by the reduced mass the stretch of a bond to one of its N, other than H's, can be a quarter or more too low. The film is taken to be this form of the crystal, though it may grow in another, or be amorphous.", "method": "Plane-wave PAW DFT in our DFT code. rev-vdW-DF2 made the structures and vibrations, from starts that learned potentials proposed, and r²SCAN+rVV10, optB88-vdW and RPBE are single points on those structures. optB88-vdW is close kin to rev-vdW-DF2, so their agreement shows little, and RPBE has no dispersion, so it binds large fragments too weakly. A star marks what is adsorbed. Each fragment is alone in its cell on a clean face, where a film that grows is crowded and rough. Energies are electronic, with no zero-point energy unless they say so. The slab is Ta48N48, with its lowest 56 atoms held, in a cell of 1.12 nm² by 25 Å, with a dipole correction. Its k-mesh is 2×2 shifted for structures and 3×3 shifted for energies, which are extrapolated from a Gaussian smearing of 0.2 eV. Each energy had a search for lower electronic states. rev-vdW-DF2's also tested for a magnet, and the other methods have spin only where it found one. Wavenumbers are with the slab held still, so by the reduced mass the stretch of a bond to one of its atoms is too low, by up to about half where that atom is much the lighter. Reactants and products are each at their lowest found, and apart, from runs that aren't among those timed here. Atoms count as bonded within 1.22 times the sum of their covalent radii plus 0.1 Å, and hollows of different stacking aren't told apart.", "search": "The learned potential PET-MAD began 36 scans and 80 guesses with the bonds half made, and refined the lowest, which it also tried at 24 other places. Another learned potential climbed from 32 copies of the lowest tops. DFT tried 2 of the lowest paths, and a lower one may exist. Moves between sites and conformers are taken to be faster than the step. One calculator jumped between all these structures, which is the likely cause of any warning on its trajectory's energy.", "known_errors": ["Against 15 barriers of small molecules on Ru, Rh, Ir and NiAl, derived from measurements (three are those of functionals that match molecular beams, one of them RPBE), the mean absolute error was 0.41 eV (46% of the mean size) in rev-vdW-DF2, 0.50 (55%) in r²SCAN+rVV10, 0.35 (39%) in optB88-vdW and 0.16 (18%) in RPBE. On average rev-vdW-DF2 put the 7 from the gas 0.56 eV (77%) too low, the 5 splittings on the surface 0.29 eV (31%) too low and the 3 recombinations 0.28 eV (22%) too high. In rev-vdW-DF2, 29 differences between them of over 0.2 eV (0.87 on average) were 58% off, and 86% had the right sign. So rev-vdW-DF2 missed our pass mark (0.2 eV and 25%, with differences under 50% off and 85% right in sign). RPBE met it. Trends between faces are barely tested. No measured case had a halogen, a precursor or a large ligand, or was on Mo or a silicide.", "In all 26 whole reactions that were checked against tabulated enthalpies (of metal halides, carbonyls and RuO₄), all four methods put the way from the gaseous precursor to the film too far uphill, by a mean 1.6 to 1.9 eV a molecule (47% to 57% of the mean size). Their spread doesn't show this error, and how it's shared among the steps is unknown.", "A random 162 steps were searched again on PET-MAD alone, about three times as hard and from another seed. In rev-vdW-DF2 its top was over 0.1 eV lower (about 14% of a typical barrier) in 24, and that much higher in 11. Only 10 of the lower ones were converged saddles that lead to the products, and those were at most 0.5 eV lower.", "As a test of the program alone, VASP made r²SCAN+rVV10 single points on the same structures for 1099 steps of smaller fragments without spin. Its barriers differed from our DFT code's by a mean 0.004 eV (0.6% of their mean size), and by at most 0.03."], "outcome": "The top is a saddle that was converged on DFT's forces, with a negative curvature along its mode. DFT relaxations from its two sides gave the structures before and after it. Those could stop at 0.05 eV/Å, so either may be a shelf and no true minimum.", "top_above_the_reactants_eV": {"rev-vdW-DF2": 0.34, "r²SCAN+rVV10": 0.43, "optB88-vdW": 0.32, "RPBE": 0.26, "range": "0.17 eV, 50% of their mean size (0.11 eV without RPBE)"}, "rates": {"about": "By transition-state theory, at kT/h over the highest in free energy of the top and the two sides, with no tunnelling, diffusion or count of equivalent paths. Where two fragments meet, a constant is per site, and is to be multiplied by both coverages. The adsorbate's atoms vibrate harmonically on a rigid slab, with imaginary modes and those under 50 cm⁻¹ raised to that, which understates the entropy of what is loosely bound.", "°C": [200, 300, 400], "forward": {"rev-vdW-DF2_zero_point_change_to_the_top_eV": 0.01, "rev-vdW-DF2_prefactor_over_the_top_at_300_°C_per_s": "9.2e+12", "log10_rate_constant_per_s": {"rev-vdW-DF2": [9.3, 10.0, 10.4], "r²SCAN+rVV10": [8.3, 9.1, 9.7], "optB88-vdW": [9.4, 10.1, 10.6], "RPBE": [10.1, 10.6, 11.0], "range": [1.8, 1.5, 1.3], "range_without_RPBE": [1.1, 1.0, 0.9]}}}, "in_rev-vdW-DF2": {"apart": {"Ta(HF)N*": "Ta to 2 N and 4 Ta; N to 1 Ta", "TaN*": "Ta to 1 N and 4 Ta; N to 2 Ta"}, "along_the_path": {"before": {"eV_against_the_top_on_the_structures_mesh": -0.33, "parting_Ta1–F2_Å": 2.29, "bonded": "Ta to 2 N and 4 Ta; N to 1 Ta"}, "top": {"eV_against_the_top_on_the_structures_mesh": 0.0, "parting_Ta1–F2_Å": 3.22, "bonded": "Ta to 2 N and 4 Ta; N to 1 Ta"}, "after": {"eV_against_the_top_on_the_structures_mesh": -0.26, "parting_Ta1–F2_Å": 3.98, "bonded": "Ta to 2 N and 4 Ta; F to 1 Ta; N to 1 Ta"}}, "at_the_top": {"bonds_to_the_slab_Å": {"Ta1–N(s)": [2.04, 2.17], "Ta1–Ta(s)": [2.82, 2.84, 2.99, 3.23], "N4–Ta(s)": [2.01]}, "own_bonds_Å": {"F2–H3": 0.98, "Ta1–N4": 1.91}, "bader_charge_e": -0.17, "bader_charges_e": {"Ta1": 1.34, "F2": -0.77, "H3": 0.55, "N4": -1.3}, "work_function_eV": {"clean": 4.28, "with_it": 4.33}, "d_band_centre_of_the_bonded_atoms_when_clean_eV": 0.95, "largest_move_of_a_slab_atom_Å": 0.22, "wavenumbers_cm-1": "98i 64 91 113 129 167 174 285 525 637 663 2929", "structure_Å": "Ta1 0.00 0.00 0.96; F2 -2.88 0.94 2.05; H3 -3.04 0.48 1.20; N4 0.89 1.69 1.05; Ta(s) -1.75 -0.01 -1.28; Ta(s) 0.24 2.50 -0.67; Ta(s) 0.26 -2.67 -0.85; N(s) 0.29 0.45 -1.00; Ta(s) 2.41 -0.09 -0.49; N(s) -1.23 -1.58 0.13"}}, "notes": ["HF* has no energy, as it relaxed to F* + H*."], "run_times": ["a search for a fragment's poses with the learned potential PET-MAD (100 atoms): 838 s on 16 vCPUs (AMD EPYC).", "a search for a step's saddles with the learned potential PET-MAD (100 atoms): 3,345 s on 16 vCPUs (Intel Xeon).", "rev-vdW-DF2 search for a saddle and its ends in our DFT code, with the learned potential PET-MAD choosing the steps, 2 runs (100 atoms): 897 to 1,940 s each on 16 vCPUs (AMD EPYC, Intel Xeon).", "rev-vdW-DF2 relaxation of a slab in our DFT code (96 atoms): 72 s on 16 vCPUs (AMD EPYC).", "rev-vdW-DF2 single point on a slab in our DFT code, with a search for lower electronic states, 3 runs (96 to 100 atoms): 51 to 1,028 s each on 16 vCPUs (Intel Xeon).", "r²SCAN+rVV10 single point on a slab in our DFT code, with a search for lower electronic states, 2 runs (96 to 100 atoms): 478 to 514 s each on 16 vCPUs (Intel Xeon).", "optB88-vdW single point on a slab in our DFT code, with a search for lower electronic states, 2 runs (96 to 100 atoms): 78 to 103 s each on 16 vCPUs (AMD EPYC).", "RPBE single point on a slab in our DFT code, with a search for lower electronic states, 2 runs (96 to 100 atoms): 76 to 153 s each on 16 vCPUs (AMD EPYC, Intel Xeon).", "searches for saddles and their ends with a learned potential, and not DFT (100 atoms): 35 s on one shared H100.", "rev-vdW-DF2 force constants of an adsorbate by finite differences in our DFT code (100 atoms): 1,755 s on 16 vCPUs (Intel Xeon)."]}